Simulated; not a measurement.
{"formula": "SrCaP2", "space_group": "P-62m", "property": "Seebeck coefficient against doping and temperature", "of": {"carriers": "holes"}, "method": {"name": "Boltzmann equation at a constant relaxation time, on HSE06's bands with spin–orbit coupling, as our own script fitted them to its levels and r²SCAN's", "program": "The DFT code and BoltzTraP2 26.3.1", "known_error": "In our tests on 16 doped crystals with gaps under 1 eV in r²SCAN, it missed 66 measured coefficients by 20 μV/K in the median, and nine in ten by under 70."}, "notes": ["BoltzTraP2 interpolated the bands from 184 k-points that symmetry leaves distinct, and misses further points near the edges by about 1 meV.", "Each mass is that of one parabolic band with as many holes and the same conductivity or Seebeck coefficient. Those are of the holes alone, and count the undoped crystal's own among them.", "The values without an axis are for grains of all orientations side by side.", "While one sign of carrier conducts, the coefficient depends on how the relaxation time changes with energy, and not on its length. The second set of values has scattering in proportion to the density of states, which in doped crystals missed measurements by more, nearly always falling short, and sometimes had the wrong sign.", "The highest power factor is sought among the dopings of 10¹⁷ to 10²¹ per cm³ that give the coefficient the carriers' own sign, and leave the Fermi level within 0.5 eV of the gap.", "Doping only moves the Fermi level in the static crystal's bands, which is crude at 10²¹ per cm³. Phonon drag and polarons are left out, and whether the crystal can be so doped or so heated isn't calculated."], "caution": "Some of these results are doubtful; see the notes after them.", "values": {"net_doping_per_cm3": [1e+18, 1e+19, 1e+20, 1e+21], "seebeck_coefficient_microvolt_per_K": {"300 K": [459, 268, 112, 30], "600 K": [566, 370, 187, 59], "900 K": [602, 428, 238, 83]}, "seebeck_coefficient_with_scattering_by_density_of_states_microvolt_per_K": {"300 K": [374, 189, 66, 6], "600 K": [488, 294, 125, 15], "900 K": [537, 354, 170, 27]}, "seebeck_coefficient_by_axis_microvolt_per_K": {"a": {"300 K": [459, 268, 113, 30], "600 K": [567, 370, 188, 59], "900 K": [620, 428, 238, 82]}, "c": {"300 K": [458, 268, 112, 30], "600 K": [566, 369, 186, 60], "900 K": [580, 428, 238, 85]}}, "conductivity_over_relaxation_time_1e18_per_ohm_m_s": {"300 K": [0.049, 0.49, 4.6, 34], "600 K": [0.045, 0.44, 4.3, 32], "900 K": [0.041, 0.4, 3.9, 30]}, "conductivity_over_relaxation_time_by_axis_1e18_per_ohm_m_s": {"a": {"300 K": [0.04, 0.39, 3.7, 27], "600 K": [0.036, 0.36, 3.5, 26], "900 K": [0.033, 0.33, 3.2, 24]}, "c": {"300 K": [0.068, 0.67, 6.3, 46], "600 K": [0.062, 0.61, 5.8, 44], "900 K": [0.058, 0.55, 5.3, 41]}}, "undoped_seebeck_coefficient_microvolt_per_K": {"600 K": -212, "900 K": -154}, "undoped_seebeck_coefficient_with_scattering_by_density_of_states_microvolt_per_K": {"600 K": -130, "900 K": 46}, "undoped_seebeck_coefficient_by_axis_microvolt_per_K": {"a": {"600 K": 579, "900 K": 446}, "c": {"600 K": -554, "900 K": -414}}, "undoped_conductivity_over_relaxation_time_1e18_per_ohm_m_s": {"600 K": 0.00012, "900 K": 0.0096}, "undoped_conductivity_over_relaxation_time_by_axis_1e18_per_ohm_m_s": {"a": {"600 K": 5.5e-05, "900 K": 0.0044}, "c": {"600 K": 0.00025, "900 K": 0.02}}, "undoped_carriers_of_each_sign_per_cm3": {"600 K": 1100000000000000.0, "900 K": 1e+17}, "fermi_level_below_the_valence_band_top_eV": {"300 K": [-0.07, 0.0, 0.09, 0.35], "600 K": [-0.2, -0.08, 0.06, 0.34], "900 K": [-0.36, -0.18, 0.02, 0.32]}, "conductivity_mass_in_electron_masses": {"300 K": [0.57, 0.58, 0.62, 0.84], "600 K": [0.63, 0.63, 0.66, 0.87], "900 K": [0.7, 0.7, 0.72, 0.94]}, "seebeck_mass_in_electron_masses": {"300 K": [0.76, 0.79, 0.9, 1.0], "600 K": [0.88, 0.89, 0.92, 1.0], "900 K": [0.93, 0.93, 0.95, 0.97]}, "highest_power_factor_over_relaxation_time_1e10_W_per_m_K2_s": {"300 K": 5.8, "600 K": 16, "900 K": 27}, "doping_at_that_power_factor_per_cm3": {"300 K": 9e+19, "600 K": 2e+20, "900 K": 3e+20}, "seebeck_coefficient_at_that_power_factor_microvolt_per_K": {"300 K": 121, "600 K": 135, "900 K": 150}, "gap_of_these_bands_eV": 1.11}, "structure": {"cell": {"a": 7.794, "c": 5.924}, "sites": [["Sr", "3f", 0.3618, 0, 0], ["Ca", "3g", 0.6927, 0, 0.5], ["P", "2e", 0, 0, 0.194], ["P", "4h", "1/3", "2/3", 0.3093]], "relaxed_in": "r²SCAN+rVV10", "starting_structure": "a calculated one, made by putting other elements into a structure from the Materials Project or the Crystallography Open Database and relaxing it with the learned potential PET-OMat"}, "ground_state": {"method": "r²SCAN+rVV10", "program": "dft", "energy_above_hull_meV_per_atom": 0, "magnetic_order": "none"}, "notes_on_the_results": {"notes": ["The bands are r²SCAN's, corrected by a fit to HSE06's own levels at 36 k-points. Near the edges the fit misses a point that is left out of it by about 5 meV, on average.", "The bands have a gap of 1.11 eV, against a gap of 0.73 eV in r²SCAN with spin–orbit coupling.", "Within 0.3 eV of their top, the valence bands have maxima at Γ (one valley) and at Γ (one valley, 0.04 eV lower).", "The undoped crystal's own electrons and holes change the coefficient by 10 μV/K or more up to 10¹⁸ per cm³ at 900 K, and the second set's often at heavier doping and lower temperature too. Those values hang on the gap, and on giving electrons and holes the same relaxation time.", "The undoped values hang on the gap, and the coefficient above all on the assumption that electrons and holes have the same relaxation time. At 900 K the two sets disagree even in its sign, so the bands alone don't settle it. At 600 K they hold only for a perfect crystal, since a real one's defects can outnumber so few carriers. At 600 K the coefficient can be tens of μV/K off, since the sums count no state over 18 kT from the Fermi level. At 300 K the gap is too wide for the sums to give them.", "The remaining notes are on the crystal's structure and ground state.", "At its size, the gap in r²SCAN+rVV10 is typically 20 to 40% too narrow, by our tests, and can be under half the real one."]}, "run_times": {"this_property": ["r²SCAN single point, 2 runs (12 atoms): 8 s (36 k-points) and 18 s (175 k-points) on 4 vCPUs (AMD EPYC).", "r²SCAN single point with band energies (12 atoms, 96 k-points, bands at 65 k-points): 12 s on 16 vCPUs (AMD EPYC).", "r²SCAN single point with band energies, 2 runs (12 atoms, 96 k-points): 12 s (bands at 6 k-points) and 19 s (bands at 22 k-points) on 4 vCPUs (AMD EPYC).", "r²SCAN+SOC single point with band energies, 6 runs (12 atoms, 80 k-points): from 10 s (bands at 6 k-points) to 59 s (bands at 92 k-points) on 16 vCPUs (AMD EPYC), summing to 2.8 min.", "Gaussian-process model of a hybrid's correction to the bands, 3 runs: 2 s each on 4 vCPUs (AMD EPYC), summing to 6 s.", "HSE06+SOC single point with band energies, 2 runs (12 atoms, 3×3×3 k-mesh, light settings): 4.1 min (bands at 12 k-points) and 6.6 min (bands at 18 k-points) on 16 vCPUs (AMD EPYC).", "BoltzTraP2, band interpolation and Boltzmann transport (12 atoms, 18 bands, 184 irreducible k-points): 4 s on 4 vCPUs (AMD EPYC).", "BoltzTraP2, band interpolation and search for valleys (12 atoms, 18 bands, 184 irreducible k-points): 2 s on 4 vCPUs (AMD EPYC).", "Together these used 3.7 vCPU-hours."]}}